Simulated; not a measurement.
{"formula": "NaTcBr5", "space_group": "C2/c", "property": "electric field gradients and quadrupole couplings", "method": {"name": "r²SCAN+rVV10", "program": "dft", "known_error": "In our tests on 74 crystals, none a known magnet or with a U, 83 quadrupole couplings lay typically 10% from the measured ones, but small ones can be far off, and in four salts with nearly degenerate d orbitals Fe's Mössbauer splittings were mostly 1.6 to 3 times too large."}, "notes": ["The gradients are for atoms at rest. Vzz is the tensor's principal value of largest size. A coupling is the size of eQVzz/h, for the isotope's tabulated quadrupole moment Q (Stone, IAEA, INDC(NDS)-0833, 2021). A site's number counts its element's sites in the structure's order.", "The gradients are those of the magnetic state, whose order, uneven filling of the orbitals or slight distortion can give a site a gradient or an asymmetry that the structure's symmetry forbids. Where it makes a site's atoms differ, the largest is given. An NQR line leaves out the hyperfine field of that order, which would split it.", "The remaining notes are on the crystal's structure and ground state.", "Without a U, the gap in r²SCAN+rVV10 of a compound with moments on an open d shell can be several times too narrow.", "r²SCAN+rVV10 can choose the wrong magnetic order, or give one to a crystal that really has none."], "caution": "Some of these results are doubtful; see the notes after them.", "structure": {"cell": {"a": 7.815, "b": 11.647, "c": 9.187, "beta": 107.39}, "sites": [["Na", "4e", 0, 0.4086, 0.25], ["Tc", "4a", 0, 0, 0], ["Br", "4e", 0, 0.0989, 0.25], ["Br", "8f", 0.1368, 0.1801, 0.626], ["Br", "8f", 0.1945, 0.4164, 0.9658]], "relaxed_in": "r²SCAN+rVV10", "starting_structure": "a calculated one from the Alexandria database"}, "values": {"sites": {"Na": {"Vzz_1e21_V_per_m2": -0.83, "asymmetry": 0.65, "isotope": "23Na", "quadrupole_coupling_size_MHz": 2.09, "highest_NQR_line_MHz": 1.12}, "Tc": {"Vzz_1e21_V_per_m2": 9.22, "asymmetry": 0.45, "isotope": "99Tc", "quadrupole_coupling_size_MHz": 28.8, "highest_NQR_line_MHz": 4.71}, "Br1": {"Vzz_1e21_V_per_m2": 35.8, "asymmetry": 0.92, "Vzz_axis": "along c", "isotope": "79Br", "quadrupole_coupling_size_MHz": 267, "highest_NQR_line_MHz": 151}, "Br2": {"Vzz_1e21_V_per_m2": 29.3, "asymmetry": 0.23, "Vzz_axis": "towards a neighbouring Tc", "isotope": "79Br", "quadrupole_coupling_size_MHz": 218, "highest_NQR_line_MHz": 110}, "Br3": {"Vzz_1e21_V_per_m2": 31.7, "asymmetry": 0.17, "Vzz_axis": "towards a neighbouring Tc", "isotope": "79Br", "quadrupole_coupling_size_MHz": 237, "highest_NQR_line_MHz": 119}}}, "ground_state": {"method": "r²SCAN+rVV10", "program": "dft", "energy_above_hull_meV_per_atom": 40, "magnetic_order": "antiferromagnetic"}, "notes_on_the_results": {"notes": ["By Löwdin's projections, Br1's p orbital along the axis of Vzz holds 1.55 electrons, and the two across it 1.85 each on average; Br2's p orbital along the axis of Vzz holds 1.61 electrons, and the two across it 1.88 each on average; Br3's p orbital along the axis of Vzz holds 1.61 electrons, and the two across it 1.90 each on average. These counts move charge from anions to cations, so they compare only between sites with like neighbours, and to about 0.03 electron. In our tests such counts followed large changes of a gradient, but not always those of about 10%.", "Where the asymmetry is near 1, Vzz's sign and axis say little.", "The remaining notes are on the crystal's structure and ground state.", "The crystal's relaxation moved far from the starting structure.", "The crystal's strongest bonds, judged by their lengths, formed layers before its relaxation, and now form a three-dimensional network."]}, "run_times": {"this_property": ["r²SCAN+rVV10 single point with electric field gradients (28 atoms, 48 k-points, spin-polarised): 49 s on 16 vCPUs (Intel Xeon).", "r²SCAN+rVV10 single point (28 atoms, 48 k-points, spin-polarised): 56 s on 16 vCPUs (Intel Xeon).", "Together these used 28 vCPU-minutes."]}}